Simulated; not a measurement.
{"formula": "Y3MnO7", "space_group": "C222_1", "property": "refractive index and optical absorption", "method": {"name": "r²SCAN+U by independent particles, moved to HSE06's gap, without excitons, local fields, phonons or spin–orbit coupling", "program": "dft", "known_error": "We have no test on magnets, and in our tests on 54 other crystals with direct gaps over 1.2 eV, it missed the refractive index measured below the gap by 3% on average."}, "notes": ["HSE06 can hold up moments and open a false gap in a compound that is really a metal, as many with one d electron or a mixed valence are.", "The onsets share the error of HSE06's gap. In our tests on 44 magnetic insulators of 3d metals, HSE06 missed the measured gap, mostly an edge of absorption, by 0.7 eV on average, and was usually too wide.", "Coordinates of k are in the reciprocal axes of the conventional cell.", "The remaining notes are on the crystal's structure and ground state.", "In our tests on oxides, the gap in r²SCAN with a U missed measured ones by 0.5 eV on average, and was about as often too wide as too narrow.", "r²SCAN+U can choose the wrong magnetic order, or give one to a crystal that really has none."], "caution": "Some of these results are doubtful; see the notes after them.", "values": {"refractive_index_at_long_wavelengths": 2.29, "electronic_permittivity": 5.23, "refractive_index_at_589_nm": 2.66, "refractive_index_at_589_nm_by_polarisation": {"along a": 2.56, "along b": 3.01, "along c": 2.4}, "birefringence_at_long_wavelengths": 0.235, "birefringence_at_589_nm": 0.605, "abbe_number": null, "onset_of_direct_absorption_at_1_per_μm_eV": 1.78, "onset_above_band_gap_eV": 0.16, "onset_of_direct_absorption_at_10_per_μm_eV": 2.08, "direct_absorption_at_589_nm_per_μm": 11, "efficiency_of_an_ideal_solar_cell_0.5_μm_thick_by_direct_absorption_percent": 25.4}, "structure": {"cell": {"a": 7.492, "b": 10.093, "c": 7.325}, "sites": [["Y", "4a", 0.0325, 0, 0], ["Y", "8c", 0.2286, 0.2727, 0.7555], ["Mn", "4a", 0.488, 0, 0], ["O", "4b", 0, 0.1347, 0.25], ["O", "4b", 0, 0.5637, 0.25], ["O", "4b", 0, 0.8623, 0.25], ["O", "8c", 0.1897, 0.3884, 0.0324], ["O", "8c", 0.1991, 0.3751, 0.4752]], "relaxed_in": "r²SCAN+U (U = 1.7 eV on Mn)", "starting_structure": "a calculated one from the Alexandria database"}, "ground_state": {"method": "r²SCAN+U", "program": "dft", "energy_above_hull_meV_per_atom": 83, "magnetic_order": "ferromagnetic", "kind_of_order_is_decided_in_this_method": false}, "notes_on_the_results": {"notes": ["Every transition is moved up by 1.16 eV, which makes the least direct gap 1.64 eV, as in HSE06. The band gap in HSE06 is 1.62 eV, and without a phonon or the flip of a spin nothing is absorbed between the two.", "The transition across r²SCAN+U's least direct gap, at the zone-boundary point k = (0, 1, 0), is weak: its Kane energy 2|p|²/m is 0.03 eV, as a mean over polarisations (0.07 along a, 0.00 along b and 0.03 along c). That is summed over the 2 transitions within about 0.03 eV of the lowest. No transition at that point up to 3.0 eV higher has a mean Kane energy of 1 eV.", "Some polarisation reaches 1 per μm at 1.68 eV, and at 1.80 eV all of them do, a spread of 0.13 eV. By axis, it is first reached at 1.68 eV along a, 1.80 eV along b and 1.78 eV along c. In between, the strongest absorption falls back to 1.1 per μm, at 1.80 eV.", "Up to 9 eV, the mean ε₂, smoothed, has peaks of 3.0 at 2.7 eV, 3.4 at 5.3 eV and 3.5 at 8.4 eV.", "Light of 589 nm lies above the direct gap, so the index there is the real part of a complex one, which we haven't tested and which can change fast with the wavelength. The mean index doesn't rise from 656 nm to 486, where it is 2.64 and 2.40, so it has no Abbe number.", "Sunlight (AM1.5G) offers 24.9 mA/cm² above the band gap of 1.62 eV, of which a film 500 nm thick on a mirror, with no reflection at its front, absorbs 21.0. With only the radiative loss of a perfect absorber with that gap, a film's efficiency would be 25.4%. That is as uncertain as the absorption near the edge.", "The shift exceeds the gap that it corrects, so the strength of the absorption near the edge is uncertain. Where that absorption is strong, the index is uncertain too, even at long wavelengths. In a magnet one shift for all transitions is crude, and those within an ion's own shell, which colour many such crystals, are missing.", "The remaining notes are on the crystal's structure and ground state.", "The magnetic order is undecided, since the lowest states are too close to rank with confidence.", "The gap depends on the order: in r²SCAN+U and on the same k-points, another state, with opposed spins and no net moment, has a gap that is 0.22 eV wider."]}, "run_times": {"this_property": ["HSE06 single point with band energies (22 atoms, 36 k-points, bands at 5 k-points, spin-polarised): 2.9 min on 16 vCPUs (Intel Xeon).", "r²SCAN+U single point with independent-particle optics, 2 runs (22 atoms, 144 k-points, spin-polarised): 63 s (1 k-point for the optics, 66 empty bands) and 17 min (102 empty bands) on 16 vCPUs (AMD EPYC).", "Together these used 5.7 vCPU-hours."]}}